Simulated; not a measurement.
{"formula": "Mg2Rh2Ge", "space_group": "P4/mbm", "property": "relaxed structure and formation energy", "method": {"name": "r²SCAN", "program": "dft", "known_error": "On alloys and other crystals with few anions or none in our tests, it missed measured formation enthalpies by 0.05 eV per atom and volumes by 1.5% on average. Its competing phases and elements may have used any of our builds. Put on one zero, their energies agreed within 0.13 meV per atom in nine of ten, but about one magnetic run in fifty ended in another state."}, "notes": ["A learned potential took the relaxation's first steps, and DFT finished it. No distortion of lower symmetry was looked for, except any that an order of spins or orbitals brings, so the crystal may be unstable against one.", "The hull is built from a list of measured and predicted phases of these elements, in the same method. Most of those were relaxed by a learned potential and then loosely by DFT, which in a few left the potential's cell as it was.", "In our tests the cohesive energies of 22 transition metals missed by 0.4 eV per atom on average, and a compound carries its elements' errors in proportion.", "The states at the Fermi level are averaged over about 0.1 eV.", "The formation energy is relative to hcp Mg, fcc Rh and diamond Ge.", "Our list of phases has no other structure of this formula, so none was compared."], "structure": {"cell": {"a": 6.243, "c": 4.233}, "sites": [["Mg", "4g", 0.1625, 0.6625, 0], ["Rh", "4h", 0.3507, 0.8507, 0.5], ["Ge", "2b", 0, 0, 0.5]], "relaxed_in": "r²SCAN", "before_relaxation": {"source": "a calculated one from the Open Quantum Materials Database", "space_group": "P4/mbm", "cell": {"a": 6.316, "c": 4.235}, "sites": [["Mg", "4g", 0.1617, 0.6617, 0], ["Rh", "4h", 0.3503, 0.8503, 0.5], ["Ge", "2b", 0, 0, 0.5]]}}, "values": {"formation_energy_eV_per_atom": -0.577, "energy_above_hull_meV_per_atom": 24, "cohesive_energy_eV_per_atom": 4.21, "band_gap_eV": 0.0, "states_at_fermi_level_per_eV_per_atom": 0.48, "unenhanced_sommerfeld_coefficient_mJ_per_K2_per_mol_of_atoms": 1.14, "density_g_per_cm3": 6.58, "volume_Å3_per_atom": 16.5, "magnetic_order": "none", "dimensions_of_bonding": 3, "is_polar": false, "nearest_neighbours_Å": {"Rh–Ge": 2.38, "Mg–Rh": 2.69}, "neighbours": {"Mg": "6 Rh (2 at 2.69 and 4 at 2.88 Å), 5 Mg (1 at 2.87 and 4 at 3.31 Å) and 4 Ge at 3.15 Å", "Rh": "2 Ge at 2.38 Å (136° apart), 1 Rh at 2.64 Å and 6 Mg (2 at 2.69 and 4 at 2.88 Å)", "Ge": "4 Rh at 2.38 Å and 8 Mg at 3.15 Å [distorted cuboctahedron]"}, "lowest_mixture_of_other_formulas": [{"formula": "Mg2Rh3Ge", "space_group": "P-3m1", "share_of_atoms": 0.514, "formation_energy_eV_per_atom": -0.659, "structure_is_from": "OQMD"}, {"formula": "Mg3Rh2Ge2", "space_group": "Pbcm", "share_of_atoms": 0.4, "formation_energy_eV_per_atom": -0.564, "structure_is_by_analogy": true}, {"formula": "Mg2Rh", "space_group": "I4/mmm", "share_of_atoms": 0.086, "formation_energy_eV_per_atom": -0.429, "structure_is_from": "the Materials Project"}], "energy_above_that_mixture_meV_per_atom": 24}, "notes_on_the_results": {"notes": ["The relaxed crystal is itself among the listed phases, one from OQMD.", "No lower state came from starting with parallel or opposed spins."]}, "run_times": {"relaxation_and_ground_state": ["The learned potential PET-MAD, first guess at the structure, which DFT may not use (10 atoms): 17 s on 4 vCPUs (AMD EPYC).", "r²SCAN single point, 10 runs: from 7 s (10 atoms, 54 k-points, spin-polarised) to 32 s (10 atoms, 192 k-points, spin-polarised, light settings) on 4 vCPUs (AMD EPYC), summing to 3.3 min.", "r²SCAN single point (20 atoms, 96 k-points, spin-polarised, light settings): 7 s on 16 vCPUs (AMD EPYC).", "r²SCAN relaxation (10 atoms, 216 k-points, 6 steps): 21 s on 4 vCPUs (AMD EPYC).", "r²SCAN single point with band energies (10 atoms, 300 k-points, bands at 153 k-points): 10 s on 16 vCPUs (AMD EPYC).", "Together these used 20 vCPU-minutes."]}}